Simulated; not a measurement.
{"formula": "K3Bi3TiS8", "space_group": "R-3m", "property": "refractive index and optical absorption", "method": {"name": "r²SCAN+rVV10 by independent particles, moved to HSE06's gap, without excitons, local fields, phonons or spin–orbit coupling", "program": "dft", "known_error": "In our tests on 54 crystals with direct gaps over 1.2 eV, it missed the refractive index measured below the gap by 3% on average, while Abbe numbers were about a quarter too high, and absorption near the edge was often only half the measured."}, "notes": ["If p, d or f levels of Bi form a band edge, spin–orbit coupling mixes them, which can shrink the spread between polarisations.", "The onsets share the error of HSE06's gap. In our tests on 56 compounds of Tl, Pb or Bi, HSE06 without spin–orbit coupling missed the measured gap by 0.5 eV on average, and was usually too wide.", "Coordinates of k are in the reciprocal axes of the conventional cell.", "The remaining notes are on the crystal's structure and ground state.", "With spin–orbit coupling a gap in r²SCAN+rVV10 is usually too narrow, so it needn't be nearer the real one than the gap without."], "caution": "Some of these results are doubtful; see the notes after them.", "values": {"refractive_index_at_long_wavelengths": 2.81, "electronic_permittivity": 7.97, "refractive_index_at_589_nm": 4.14, "refractive_index_at_589_nm_by_polarisation": {"across c": 4.92, "along c": 2.58}, "birefringence_at_long_wavelengths": 0.598, "birefringence_at_589_nm": 2.342, "abbe_number": null, "onset_of_direct_absorption_at_1_per_μm_eV": 2.02, "onset_above_band_gap_eV": 0.0, "onset_of_direct_absorption_at_10_per_μm_eV": 2.02, "direct_absorption_at_589_nm_per_μm": 50, "efficiency_of_an_ideal_solar_cell_0.5_μm_thick_by_direct_absorption_percent": 22.5}, "structure": {"cell": {"a": 7.935, "c": 22.338}, "sites": [["K", "9d", 0.5, 0, 0.5], ["Bi", "9e", 0.5, 0, 0], ["Ti", "3a", 0, 0, 0], ["S", "6c", 0, 0, 0.261], ["S", "18h", 0.1488, 0.8512, 0.0637]], "relaxed_in": "r²SCAN+rVV10", "starting_structure": "a calculated one from the Alexandria database"}, "ground_state": {"method": "r²SCAN+rVV10", "program": "dft", "energy_above_hull_meV_per_atom": 24, "magnetic_order": "none"}, "notes_on_the_results": {"notes": ["Every transition is moved up by 0.60 eV, which makes the least direct gap 2.02 eV, as in HSE06. That is also its band gap, to within 0.02 eV.", "The transition across r²SCAN+rVV10's least direct gap, at the zone-boundary point k = (0.5, 0, 0.5), is allowed: its Kane energy 2|p|²/m is 1.26 eV, as a mean over polarisations (1.9 across c and 0.00 along c). That is summed over the 2 transitions within about 0.03 eV of the lowest. Another strong transition lies only 0.05 eV higher, and isn't counted.", "Some polarisation reaches 1 per μm at 2.02 eV, and at 2.82 eV all of them do, a spread of 0.80 eV. By axis, it is first reached at 2.02 eV across c and 2.82 eV along c.", "Up to 9 eV, the mean ε₂, smoothed by 0.1 eV, has peaks of 13 at 2.1 eV and 13 at 4.9 eV.", "Light of 589 nm lies above the direct gap, so the index there is the real part of a complex one, which we haven't tested and which can change fast with the wavelength. The mean index doesn't rise from 656 nm to 486, where it is 3.69 and 2.16, so it has no Abbe number.", "The mean indices, the absorption, its onsets and the efficiency are from n and k averaged over the three principal polarisations, whose permittivities are the eigenvalues of the complex tensor. The electronic permittivity is the mean of those eigenvalues in the static limit, and so needn't be the mean index squared. At 589 nm the three polarisations have indices of 2.58, 4.92 and 4.92, and coefficients 4πk/λ of 0.03, 75 and 75 per μm. Where the polarisations differ much, a real film or powder can be far from their mean, depending on its grains' size and orientation.", "Sunlight (AM1.5G) offers 14.3 mA/cm² above the band gap of 2.01 eV, of which a film 500 nm thick on a mirror, with no reflection at its front, absorbs 14.2. With only the radiative loss of a perfect absorber with that gap, a film's efficiency would be 22.5%.", "Spin–orbit coupling, which is left out, narrows the least direct gap by 0.19 eV, and may move the onsets by as much.", "The remaining notes are on the crystal's structure and ground state.", "Spin–orbit coupling narrows the gap in r²SCAN+rVV10 little, if at all. In our tests on such compounds of Pb, Bi or Po, that gap was typically 20 to 30% narrower than HSE06's, which may itself be too wide."]}, "run_times": {"this_property": ["HSE06 single point with band energies (15 atoms, 50 k-points, bands at 3 k-points): 1.8 min on 16 vCPUs (Intel Xeon).", "r²SCAN+rVV10 single point with independent-particle optics (15 atoms, 50 k-points, 144 bands, k·p interpolation between the k-points): 91 s on 4 vCPUs (Intel Xeon).", "r²SCAN+rVV10 single point with independent-particle optics (15 atoms, 50 k-points, 1 k-point for the optics, 29 empty bands): 46 s on 4 vCPUs (Intel Xeon).", "Together these used 38 vCPU-minutes."]}}